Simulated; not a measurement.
{"formula": "NaU(SO4)2·H2O", "space_group": "P3_221", "property": "band gap", "method": {"name": "HSE06, without phonons or spin–orbit coupling", "program": "dft", "known_error": "We have no test on such magnets, and in our tests on four magnetic dioxides of actinides HSE06 missed the measured gap by 0.3 eV on average."}, "notes": ["The least direct gap is taken within one spin.", "Spin–orbit coupling, which is left out, splits a partly filled f shell, and may change this gap markedly.", "The remaining notes are on the crystal's structure and ground state.", "The ground state's moments on uranium are the spins alone, without the orbital moments that spin–orbit coupling brings. The real moments on uranium, and their order, may be quite different, or they may vanish.", "r²SCAN+U can choose the wrong magnetic order, or give one to a crystal that really has none."], "caution": "The crystal's structure or ground state is in some doubt; see the notes after the results.", "values": {"band_gap_eV": 3.4, "gap_type": "indirect, but nearly direct", "valence_top_at": "L", "conduction_bottom_at": "Γ", "least_direct_gap_eV": 3.42, "least_direct_gap_at": "Γ", "band_gap_with_spin_orbit_eV": null, "sizes_of_the_largest_moments_within_atomic_spheres_μB": {"U": 2.59}}, "structure": {"cell": {"a": 7.071, "c": 12.878}, "sites": [["Na", "3a", 0.4736, 0, "2/3"], ["U", "3b", 0.4342, 0, "1/6"], ["H", "6c", 0.0463, 0.1001, 0.1304], ["S", "6c", 0.0109, 0.4525, 0.5865], ["O", "3b", 0.0786, 0, "1/6"], ["O", "6c", 0.1204, 0.6166, 0.155], ["O", "6c", 0.1313, 0.3905, 0.0146], ["O", "6c", 0.1309, 0.6376, 0.6592], ["O", "6c", 0.1622, 0.4079, 0.5263]], "relaxed_in": "r²SCAN+U (U = 1 eV on uranium)", "starting_structure": "a measured one from the Crystallography Open Database"}, "ground_state": {"method": "r²SCAN+U", "program": "dft", "energy_above_hull_meV_per_atom": 14, "band_gap_eV": 2.61, "band_gap_with_spin_orbit_eV": 2.38, "magnetic_order": "ferromagnetic", "kind_of_order_is_decided_in_this_method": false}, "notes_on_the_results": {"notes": ["Both edges belong to the majority spin.", "HSE06 with spin–orbit coupling isn't set up here for magnets. The change that the coupling makes in r²SCAN+U would leave a gap of 3.17 eV, but what it does to this partly filled shell there needn't hold in HSE06.", "The remaining notes are on the crystal's structure and ground state.", "The magnetic order is undecided, since the lowest states are too close to rank with confidence.", "The ground state's band edges weren't searched for again with spin–orbit coupling, so its gap with that may be too wide."]}, "run_times": {"this_property": ["HSE06 single point with band energies, 2 runs (45 atoms, 18 k-points, bands at 3 k-points, spin-polarised): 7.3 to 9.4 min each on 32 vCPUs (AMD EPYC).", "PBEsol+U single point, 2 runs (45 atoms, 9 k-points, spin-polarised): 32 s to 1.7 min each on 4 vCPUs (AMD EPYC).", "PBEsol+U search for the lowest filling of the orbitals (45 atoms, 9 k-points, spin-polarised, light settings): 3.8 min on 4 vCPUs (AMD EPYC).", "Together these used 9.3 vCPU-hours."]}}